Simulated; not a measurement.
{"formula": "KTlCuBr6", "space_group": "P1", "property": "relaxed structure and formation energy", "method": {"name": "r²SCAN+rVV10", "program": "dft"}, "notes": ["A learned potential took the relaxation's first steps, and DFT finished it. No distortion of lower symmetry was looked for, except any that an order of spins or orbitals brings, so the crystal may be unstable against one.", "The values with spin–orbit coupling rest on a further run, with no atom moved and the spins started along c. All the others leave it out.", "The hull is built from a list of measured and predicted phases of these elements, in the same method. Most of those were relaxed by a learned potential and then loosely by DFT, which in a few left the potential's cell as it was.", "In our tests the cohesive energies of 22 transition metals missed by 0.4 eV per atom on average, and a compound carries its elements' errors in proportion.", "Without spin–orbit coupling, which lowers free atoms of Tl, Pb, Bi and Po, the cohesive energy is too high.", "A label such as Br1 counts that element's sites, in the structure's order.", "The formation energy is relative to bcc K, hcp Tl, fcc Cu and solid Br₂.", "Our list of phases has no other structure of this formula, so none was compared.", "r²SCAN binds monovalent Cu in halides too weakly against divalent Cu and the metal, by 0.3 to 0.5 eV for each Cu atom in our tests against measurement. So it makes the real CuCl, CuBr and CuI unstable, and halides with less Cu too stable.", "Its gap is called direct or indirect in the zone of the magnetic cell, which is twice as large as the crystal's primitive cell and folds its bands.", "Without a U, the gap in r²SCAN+rVV10 of a compound with moments on an open d shell can be several times too narrow.", "r²SCAN+rVV10 can choose the wrong magnetic order, or give one to a crystal that really has none."], "caution": "Some of these results are doubtful; see the notes after them.", "structure": {"cell": {"a": 6.738, "b": 6.744, "c": 6.952, "alpha": 93.92, "beta": 94.15, "gamma": 113.25}, "sites": [["K", "1a", 0, 0, 0], ["Tl", "1a", 0.656, 0.3396, 0.4992], ["Cu", "1a", 0.3017, 0.6868, 0.5064], ["Br", "1a", 0.338, 0.4189, 0.2743], ["Br", "1a", 0.3422, 0.0212, 0.6952], ["Br", "1a", 0.5794, 0.6544, 0.7311], ["Br", "1a", 0.6018, 0.0129, 0.2394], ["Br", "1a", 0.9758, 0.6615, 0.3107], ["Br", "1a", 0.989, 0.397, 0.7573]], "relaxed_in": "r²SCAN+rVV10", "before_relaxation": {"source": "a calculated one from the Alexandria database", "space_group": "P1", "cell": {"a": 6.896, "b": 6.91, "c": 7.284, "alpha": 94.46, "beta": 94.64, "gamma": 112.09}, "sites": [["K", "1a", 0, 0, 0], ["Tl", "1a", 0.6532, 0.3421, 0.499], ["Cu", "1a", 0.2993, 0.6887, 0.506], ["Br", "1a", 0.3401, 0.429, 0.2804], ["Br", "1a", 0.3418, 0.0217, 0.6833], ["Br", "1a", 0.5685, 0.6513, 0.7255], ["Br", "1a", 0.6045, 0.0286, 0.2382], ["Br", "1a", 0.9743, 0.6618, 0.3216], ["Br", "1a", 0.9753, 0.393, 0.7548]]}}, "values": {"formation_energy_eV_per_atom": -0.811, "energy_above_hull_meV_per_atom": 44, "cohesive_energy_eV_per_atom": 2.62, "band_gap_eV": 0.94, "gap_is_direct": false, "least_direct_gap_eV": 1.04, "density_g_per_cm3": 4.54, "volume_Å3_per_atom": 31.99, "magnetic_order": "antiferromagnetic", "kind_of_order_is_decided_in_this_method": false, "net_moment_μB_per_formula_unit": 0.0, "formation_energy_with_spin_orbit_eV_per_atom": -0.802, "band_gap_with_spin_orbit_eV": 0.92, "dimensions_of_bonding": 3, "is_polar": true, "nearest_neighbours_Å": {"Cu–Br": 2.44, "Tl–Br": 2.64, "K–Br": 3.21}, "neighbours": {"K": "6 Br (2 at 3.21, 2 at 3.22 and 2 at 3.28 Å) [KBr₆ octahedron, angles 78 to 112°]", "Tl": "6 Br at 2.64 to 2.86 Å [TlBr₆ octahedron, angles 75 to 109°]", "Cu": "6 Br (4 at 2.44, 1 at 3.01 and 1 at 3.16 Å) [CuBr₆ octahedron, uneven bonds, angles 82 to 101°]", "Br1, Br2, Br3 and Br5": "1 Cu at 2.44 Å, 1 Tl at 2.80 to 2.86 Å (Cu–Br–Tl 97 to 101°) and 1 K at 3.21 to 3.22 Å", "Br4 and Br6": "1 Tl at 2.64 to 2.65 Å, 1 Cu at 3.01 to 3.16 Å and 1 K at 3.28 Å"}, "shortest_distances_of_other_pairs_Å": {"Tl–Cu": 3.95}, "lowest_mixture_of_other_formulas": [{"formula": "KTlBr4", "space_group": "Pnna", "share_of_atoms": 0.667, "formation_energy_eV_per_atom": -1.072, "structure_is_from": "the Materials Project"}, {"formula": "CuBr2", "space_group": "C2/m", "share_of_atoms": 0.333, "formation_energy_eV_per_atom": -0.422, "structure_is_from": "the Materials Project"}], "energy_above_that_mixture_meV_per_atom": 44}, "notes_on_the_results": {"notes": ["Through its 6 Br, Tl shares edges with 3 Cu. Through its 6 Br, Cu shares edges with 3 Tl. That count leaves out K.", "The magnetic order is undecided, since the lowest states are too close to rank with confidence.", "The gap depends on the order: in r²SCAN+rVV10 and on the same k-points, another state, with a net moment of 1.0 μB per formula unit, has a gap that is 0.14 eV narrower."], "on_the_method": {"known_error": "On compounds with a large volume per atom in our tests, it missed measured formation enthalpies by 0.06 eV per atom and volumes by 1.7% on average. Its competing phases and elements may have used any of our builds. Put on one zero, their energies agreed within 0.13 meV per atom in nine of ten, but about one magnetic run in fifty ended in another state."}}, "run_times": {"relaxation_and_ground_state": ["The learned potential PET-MAD, first guess at the structure, which DFT may not use (9 atoms): 8 s on 4 vCPUs (AMD EPYC).", "r²SCAN+rVV10 single point, 2 runs (9 atoms): 19 s (72 k-points, light settings) and 33 s (36 k-points, spin-polarised) on 4 vCPUs (Intel Xeon).", "r²SCAN+rVV10 single point, 11 runs (spin-polarised): from 5 s (9 atoms, 72 k-points, light settings) to 59 s (18 atoms, 84 k-points) on 16 vCPUs, summing to 3.6 min.", "r²SCAN+rVV10 relaxation, 4 runs (spin-polarised): from 36 s (9 atoms, 168 k-points, 2 steps) to 1.8 min (9 atoms, 64 k-points, 14 steps) on 16 vCPUs (Intel Xeon), summing to 3.9 min.", "r²SCAN+rVV10 single point with band energies, 3 runs (18 atoms, spin-polarised): from 24 s (24 k-points, bands at 14 k-points) to 2.3 min (84 k-points, bands at 155 k-points) on 16 vCPUs (Intel Xeon), summing to 3.9 min.", "r²SCAN+rVV10+SOC single point with band energies (18 atoms, 24 k-points, bands at 14 k-points): 60 s on 16 vCPUs (Intel Xeon).", "Together these used 3.4 vCPU-hours."]}}